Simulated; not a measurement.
{"formula": "La2RuZn", "space_group": "Amm2", "property": "plasma frequency and Fermi velocity", "method": {"name": "r²SCAN", "program": "The DFT code and BoltzTraP2 26.3.1", "known_error": "In our tests on 28 metals, its plasma frequencies missed the measured ones by 13% in the median and were mostly too high, most of all in the magnets Fe and FeSn, at 1.7 and 2.6 times the measured."}, "notes": ["BoltzTraP2 interpolated the bands from 335 irreducible k-points. The sums over the Fermi surface are at 300 K, without spin–orbit coupling. The plasma frequency is Drude's, unscreened. All electrons are taken to have one mean free path λ, which isn't calculated. Correlations that make electrons heavier are left out."], "caution": "The crystal's structure or ground state is in some doubt; see the notes after the results.", "values": {"plasma_frequency_eV": 3.23, "rms_fermi_velocity_1e5_m_per_s": 3.67, "resistivity_times_mean_free_path_1e-16_ohm_m2": 18.0, "lowest_plasma_frequency_eV": 2.47, "highest_plasma_frequency_eV": 3.76, "resistivity_times_mean_free_path_along_best_axis_1e-16_ohm_m2": 14.1, "resistivity_times_mean_free_path_along_worst_axis_1e-16_ohm_m2": 28.3}, "structure": {"cell": {"a": 4.663, "b": 4.052, "c": 10.938}, "sites": [["La", "2a", 0, 0, 0], ["La", "2b", 0.5, 0, 0.2689], ["Ru", "2a", 0, 0, 0.6756], ["Zn", "2b", 0.5, 0, 0.5628]], "relaxed_in": "r²SCAN", "starting_structure": "a calculated one from the Alexandria database"}, "ground_state": {"method": "r²SCAN", "program": "dft", "energy_above_hull_meV_per_atom": 122, "magnetic_order": "none"}, "notes_on_the_results": {"notes": ["The plasma frequency is 3.76 eV along a, 3.32 along b and 2.47 along c, with a root mean square of 3.23. On their own k-mesh, these sums have 0.76 states per eV and atom at the Fermi level.", "The resistivity times λ is 14.1 × 10⁻¹⁶ Ω m² along a, 16.7 along b and 28.3 along c, with a harmonic mean of 18.0.", "The remaining notes are on the crystal's structure and ground state.", "Started from a learned potential's guess instead, DFT relaxes the crystal into another form, with space group Amm2 and 25.25 Å³ per atom, which is 31 meV per atom lower.", "Another structure of this formula, one from OQMD in space group P2_1/m, lies 54 meV per atom below the crystal."]}, "run_times": {"this_property": ["r²SCAN single point with band energies, 3 runs (4 atoms, 420 k-points): from 25 s (bands at 136 k-points) to 72 s (bands at 320 k-points) on 4 vCPUs (Intel Xeon), summing to 2.1 min.", "BoltzTraP2, band interpolation and Boltzmann transport, 2 runs (4 atoms): 3 s (4 bands, 136 irreducible k-points) and 4 s (3 bands, 335 irreducible k-points) on 4 vCPUs (Intel Xeon).", "Together these used 9.1 vCPU-minutes."]}}